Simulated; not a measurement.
{"formula": "Ca3Fe2Si3O12", "space_group": "Ia-3d", "property": "the elastic constants, and the bulk, shear and Young's moduli, in a hybrid", "method": {"name": "small strains in a hybrid, starting from the crystal as relaxed in B3LYP", "program": "dft", "run_in": "B3LYP", "as_run": ["The DFT code strained the relaxed crystal in B3LYP. Its stresses aren't corrected for its coarse k-mesh, since r²SCAN may not hold this insulator's state."], "in_general": "The crystal is strained slightly along each independent direction, in the hybrid that relaxed it and its own magnetic order. Each cell's atoms are relaxed on a coarse k-mesh, and r²SCAN's change of stress on a fine one corrects for that, except in a magnetic or correlated insulator, or where a strain nearly closes r²SCAN's gap. The moduli are Hill's means at 0 K. The DFT code relaxes the crystal and each strained cell's atoms, and gives the stresses. Our own scripts combine them and fit the constants."}, "caution": "Some of these results are doubtful; see the notes after them.", "values": {"bulk_modulus_in_GPa": 146, "shear_modulus_in_GPa": 84, "Young's_modulus_in_GPa": 212}, "structure": {"cell": {"a": 12.156}, "sites": [["Ca", "24c", 0.125, 0, 0.25], ["Fe", "16a", 0, 0, 0], ["Si", "24d", 0.375, 0, 0.25], ["O", "96h", 0.0396, 0.0477, 0.6559]], "relaxed_in": "B3LYP", "starting_structure": "a measured one from the Crystallography Open Database"}, "notes_on_the_results": {"notes": ["The DFT code strained the relaxed crystal in B3LYP. Its stresses aren't corrected for its coarse k-mesh, since r²SCAN may not hold this insulator's state.", "Elastic constants in GPa (atoms relaxed under strains of about 1%, averaged over magnetic domains): C₁₁ = 268, C₁₂ = 85.5, C₄₄ = 80.1.", "A polycrystal, by Hill's mean: bulk modulus 146 GPa, shear modulus 84.3 GPa, Young's modulus 212 GPa, Poisson's ratio 0.26."]}, "run_times": {"this_calculation": ["B3LYP relaxation in a fixed cell for the elastic constants, 5 runs (80 atoms, 2 k-points, spin-polarised): from 61 s (4 steps) to 3.8 min (5 steps) on 16 vCPUs, summing to 11 min."]}}